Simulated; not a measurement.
{"formula": "BaLa2P", "space_group": "R3m", "property": "orbital make-up of the electronic states", "method": {"name": "r²SCAN+rVV10, with Löwdin's projections of the states", "program": "our DFT code", "known_error": "In our tests on 61 crystals, our DFT code and VASP agreed within 0.05 eV on a centre and 1 point on a share nine times in ten, but another choice of orbitals often changes a share by 10 to 60% of itself, and typically moves a centre by 0.1 eV, or by 0.3 for an early metal's d and 0.7 for a metal's p."}, "notes": ["Our DFT code projects the states on free atoms' orbitals, made orthogonal by Löwdin's method, and our own script averages over energy, so counts and shares are approximate.", "A shell's centre is the mean energy of the middle 80% of its filled states, over all its element's atoms, and its marks are the means around their 10% and 90% points. Its count includes its share of the bonds, so a formally empty shell has one too.", "Energies are from the Fermi level, and states are counted down to −12 eV, or −17 for Ba 5p, La 5d and P 3p. A shell may have gaps between its marks, so its centre is a mean and needn't be a level. Weight in a distant band can pull a mark far out, and the centre too.", "Densities of states are of both spins, and are converged to about 5%, except beside narrow peaks and in dips. Those at the Fermi level are averaged over about 0.1 eV, so beside a steep edge they take in its tail.", "The rest of the states lies in shells that aren't named, such as most elements' outer s, or in no orbital, as between the atoms. Most metals' empty p shells aren't projected on, so their neighbours' counts and shares take in part of that weight.", "The empty d shell of Ba is projected on for the shares, and not for the counts.", "The d shells of Ba and La are wide enough to take in part of the neighbours' states, so their weight in the filled states and at the Fermi level can be too high.", "The f shell of La is empty in the free atom, so its count is mixed in from other states, and its weight in the filled states and at the Fermi level depends much on the projection.", "These states are calculated without spin–orbit coupling, which would split Ba 5p."], "caution": "The crystal's structure or ground state is in some doubt; see the notes after the results.", "values": {"filled_shells": {"Ba 5p": {"electrons_per_atom": 6.0, "centre_eV": -14.37, "lower_mark_eV": -14.6, "upper_mark_eV": -14.2}, "La 5d": {"electrons_per_atom": 2.2, "centre_eV": -1.63, "lower_mark_eV": null, "upper_mark_eV": -0.2}, "La 4f": {"electrons_per_atom": 0.1, "centre_eV": -1.82, "lower_mark_eV": -4.9, "upper_mark_eV": -0.2}, "P 3p": {"electrons_per_atom": 3.6, "centre_eV": -2.73, "lower_mark_eV": -3.3, "upper_mark_eV": -2.2}}, "states_at_the_fermi_level_per_eV_per_atom": 1.07, "mean_states_per_eV_per_atom_in_ranges_from_the_fermi_level": {"−1.5 to 0 eV": 0.77, "−0.3 to 0 eV": 0.93, "0 to 0.3 eV": 0.68, "0 to 1.5 eV": 1.32}, "shares_at_the_fermi_level_percent": {"Ba 5d": 44, "La 5d": 39, "La 4f": 3, "P 3p": 2, "the rest": 11}, "states_at_the_fermi_level_per_eV_per_atom_of_its_element": {"Ba 5d": 1.88, "La 5d": 0.84, "La 4f": 0.07, "P 3p": 0.1}}, "structure": {"cell": {"a": 4.208, "c": 31.163}, "sites": [["Ba", "3a", 0, 0, 0], ["La", "3a", 0, 0, 0.2185], ["La", "3a", 0, 0, 0.4476], ["P", "3a", 0, 0, 0.8336]], "relaxed_in": "r²SCAN+rVV10", "starting_structure": "a calculated one from the Alexandria database"}, "ground_state": {"method": "r²SCAN+rVV10", "program": "our DFT code", "energy_above_hull_meV_per_atom": 85, "magnetic_order": "antiferromagnetic"}, "notes_on_the_results": {"notes": ["Part of La 5d lies far down, among the s bands, which pull its lower mark down to −5.5 eV, so that isn't given as a value.", "Within 1.5 eV of the Fermi level the density of states, per eV and atom and averaged over about 0.1 eV, is highest (1.86) at +1.25 eV. Within 1.5 eV of the Fermi level it is lowest (0.22) at the lower end of that range.", "The remaining notes are on the crystal's structure and ground state.", "Only some starts reach its moments, and DFT often gives such a metal moments that the real one lacks, so this one's may not be real."]}, "run_times": {"this_property": ["Our DFT code, r²SCAN+rVV10 single point with density of states, 4 runs (8 atoms, 10×10×10 k-mesh, 18×18×18 k-mesh for the density of states, spin-polarised): 7.2 to 15 min each on 16 vCPUs, summing to 43 min.", "Of these, the runs added for the analysis of the shells (methods run: r²SCAN+rVV10) used 5.0 vCPU-hours.", "Of these, the runs added for the analysis of the Fermi level (methods run: r²SCAN+rVV10) used 6.5 vCPU-hours.", "A calculation may also rest on runs that weren't added for it."]}}